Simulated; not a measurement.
{"material": "A free film of α (corundum, R-3c) Al2O3 with (01-12) faces, 8 layers of cations thick, at its crystal's own lattice, with 1 × (O replaced by NH) on each face of the cell", "series": ["A free film of α (corundum, R-3c) Al2O3 with (01-12) faces, 8 layers of cations thick, at its crystal's own lattice, with both faces ended alike. What changes is the ending."], "method": "Plane-wave PAW DFT in VASP 6.6.1, with static nuclei and a 600 eV cutoff, on a neutral periodic film of Al16O22N2H2 with 14 Å of vacuum and a dipole correction. It was cut from the crystal's r²SCAN+rVV10 structure (indexed on a cell of 4.750, 4.750 and 12.963 Å at 90.0°, 90.0° and 120.0°), with a face of 4.750 × 5.118 Å at 90.0°. Energies are on a 3×3 k-mesh. Levels are on a 4×4 one with Γ, which can miss a band's edge, and so are HSE06's energies, as differences from r²SCAN+rVV10's. One-shot HSE06 is HSE06's energy and levels on r²SCAN+rVV10's orbitals, without self-consistency. There is no vibrational energy, substrate or electrode. The learned potential PET-MAD, with an electrostatic term of ours, relaxed 572 arrangements of a face on 2 cuts of the crystal, with the inside held, and then 20 whole films. With its steps, r²SCAN+rVV10 relaxed 1 structure. No larger cell was searched, and no other phase unless the film fell into it. Every atom was free, with no symmetry. The other functionals' values are single points on that structure and on its crystal's. By our own marks, a film keeps its phase if at most a twentieth of its middle layers' bonds break, as few are new, and as vectors they lie within 0.35 Å of the crystal's on average. A bond that moves by over 1.2 Å counts as broken.", "known_errors": ["We have no measured energy for this sort of ending.", "The crystals' ionisation energies in HSE06, one-shot or self-consistent, against 9 from photoemission on oxides and GaN: 7% off on average (our mark is 10%), and 3 are too large in size; the changes between them are 71% off (mark 50%), and 24 of 27 go the right way. This missed our marks.", "A search with twice the effort, from another seed, found a lower form, by over 0.02 J/m², in 3 of 34 films with an ending or moved ions that keep their phase. The largest gain was 0.09 J/m², or 8% of their mean surface energy.", "The records give the forms so found, but a film with no such start may have missed as much.", "With hydrogen on the faces, the levels depend on which of several nearly tied arrangements is lowest. In 33 of our first 94 watered films with several forms, those within 0.1 eV of each other differed by over 0.5 eV in the vacuum's step, and by up to 1.9 eV, or 30% of an ionisation energy.", "In PBEsol, Quantum ESPRESSO's energies for each area differ from VASP's by 1.1% on average, in 82 of our bare films.", "On average over the 27 of our bare Al2O3 films that had both, one-shot HSE06 differs from self-consistent HSE06 by 0.2% in the energy for each area, +0.06 eV (+0.8%) in the ionisation energy and -0.01 eV (-0.2%) in the gap."], "thickness_at_the_crystal's_density_nm": 1.39, "r²SCAN+rVV10_phase": "Of the 64 bonds that its middle has as cut, it has broken 0, and it has made 0 new. As vectors they lie 0.03 Å from the crystal's. The coordination there is 5.8. So it keeps its phase.", "energies": {"about": "The film's energy over that of its crystal and the gases, for the area of its two faces, so it's their mean. The cell takes up 2 NH3 and gives off 2 H2O, as free molecules at 0 K.", "surface_energy_J_per_m2": {"r²SCAN+rVV10": 2.979, "r²SCAN": 2.769, "PBEsol": 2.549, "LDA": 2.736, "one-shot HSE06": 2.56, "spread_as_percent_of_the_main_value": 14}, "the_compound's_usual_phase": "α (corundum, R-3c)", "the_film's_energy_over_that_phase's_crystal_and_the_gases_meV_per_cation": {"r²SCAN+rVV10": 564.9, "r²SCAN": 525.0, "PBEsol": 483.3, "LDA": 518.9, "one-shot HSE06": 485.5}, "coverage": "4.11 × (O replaced by NH) per nm²", "energy_of_the_change_from_the_bare_film_eV": {"for": "each (O replaced by NH)", "r²SCAN+rVV10": 1.201, "r²SCAN": 1.236, "PBEsol": 1.084, "LDA": 1.066, "one-shot HSE06": 1.151, "methods_agree_on_the_sign": "yes"}}, "r²SCAN+rVV10_stress": {"about": "The film's stress beyond its crystal's, as the mean of its two faces. It's positive where a face would shrink, and x is along the cell's first axis.", "surface_stress_N_per_m": {"xx": -1.51, "yy": -0.33, "xy": -0.31}}, "levels_eV": {"the_top's_vacuum_over_the_bottom's": {"r²SCAN+rVV10": 0.0, "r²SCAN": 0.0, "PBEsol": 0.0, "LDA": 0.0}, "about_the_edges": "Against the vacuum beside each face. The film's own edges are its last filled and first empty levels, wherever in the film they lie. The crystal's edges are those of the bulk, placed by the mean potential at the middle layers' cations, so they leave out surface states and confinement.", "the_film's_own_edges": {"r²SCAN+rVV10": {"top": {"ionisation_energy": 5.79, "electron_affinity": 1.56}, "bottom": {"ionisation_energy": 5.79, "electron_affinity": 1.57}, "gap": 4.22}, "one-shot HSE06": {"top": {"ionisation_energy": 6.53, "electron_affinity": 1.44}, "bottom": {"ionisation_energy": 6.53, "electron_affinity": 1.44}, "gap": 5.09}}, "the_crystal's_edges": {"r²SCAN+rVV10": {"top": {"ionisation_energy": 6.95, "electron_affinity": -0.24}, "bottom": {"ionisation_energy": 6.95, "electron_affinity": -0.24}, "gap": 7.19}, "one-shot HSE06": {"top": {"ionisation_energy": 7.76, "electron_affinity": -0.38}, "bottom": {"ionisation_energy": 7.76, "electron_affinity": -0.37}, "gap": 8.14}}, "change_in_the_crystal's_ionisation_energy_from_the_bare_film_as_the_faces'_mean": {"r²SCAN+rVV10": -0.34, "one-shot HSE06": -0.34, "methods_agree_on_the_sign": "yes"}}, "r²SCAN+rVV10_structure": {"about": "Coordinations are Hoppe's effective ones, with their weighted bond lengths. An anion's charge is Bader's, with its hydrogens'. A face's anions are those down to 1.2 Å under its outer layer of cations.", "space_group_within_0.05_A": "P-1", "its_cut_leaves_two_like_faces": true, "the_crystal": {"coordination": 5.8, "bond_A": 1.899, "bader_charge_e": 2.52, "anions": ["6 O on 4 cations at 1.91 Å, -1.68 e"]}, "layers_of_cations_from_the_top": {"coordination": [4.8, 5.8, 5.8, 5.8, 5.8, 5.8, 5.8, 4.8], "bond_A": [1.867, 1.914, 1.892, 1.899, 1.899, 1.892, 1.914, 1.867], "bader_charge_e": [2.48, 2.51, 2.52, 2.52, 2.52, 2.52, 2.51, 2.48]}, "spacings_between_them_A": [1.286, 2.109, 1.402, 2.06, 1.402, 2.109, 1.286], "their_changes_from_the_crystal's_percent": [-9.1, 2.5, -1.0, 0.1, -0.9, 2.5, -9.1], "each_face's_anions_and_any_foreign_ones_inside": {"top": ["1 NH on 3 cations at 1.93 Å, -1.57 e", "1 O on 3 cations at 1.84 Å, -1.66 e", "2 O on 4 cations at 1.92 Å, -1.69 e"], "bottom": ["1 NH on 3 cations at 1.93 Å, -1.57 e", "1 O on 3 cations at 1.84 Å, -1.66 e", "2 O on 4 cations at 1.92 Å, -1.69 e"]}, "cell_A": [[4.75, 0.0, 0.0], [0.0, 5.118, 0.0], [0.0, 0.0, 28.2]], "fractional_positions": {"H": "0.4489 0.6976 0.7515; 0.5574 0.4715 0.2485", "N": "0.3465 0.5929 0.7263; 0.6597 0.5763 0.2737", "O": "0.1615 0.0910 0.7204; 0.6985 0.9782 0.6882; 0.8121 0.4793 0.6867; 0.3488 0.3462 0.6461; 0.1583 0.8421 0.6449; 0.8485 0.1810 0.6001; 0.6566 0.6816 0.5999; 0.3090 0.0508 0.5611; 0.1971 0.5498 0.5610; 0.6573 0.4187 0.5240; 0.8490 0.9188 0.5240; 0.1571 0.2506 0.4760; 0.3488 0.7506 0.4760; 0.8090 0.6196 0.4390; 0.6971 0.1186 0.4389; 0.3495 0.4877 0.4001; 0.1577 0.9883 0.3999; 0.8479 0.3271 0.3551; 0.6574 0.8231 0.3539; 0.1941 0.6900 0.3133; 0.3078 0.1911 0.3118; 0.8447 0.0782 0.2796", "Al": "0.4770 0.2621 0.7071; 0.0271 0.7669 0.7061; 0.5068 0.6955 0.6611; 0.0013 0.1970 0.6610; 0.5036 0.3325 0.5864; 0.0021 0.8314 0.5861; 0.0038 0.2677 0.5365; 0.5020 0.7680 0.5365; 0.5041 0.4014 0.4635; 0.0023 0.9017 0.4635; 0.0040 0.3381 0.4139; 0.5026 0.8369 0.4136; 0.0050 0.9723 0.3390; 0.4995 0.4738 0.3389; 0.9791 0.4023 0.2939; 0.5293 0.9072 0.2929"}}, "run_times": ["a crystal's r²SCAN+rVV10 relaxation in VASP, with steps from PET-MAD (10 atoms): 409 s on 8 vCPUs (AMD EPYC).", "a search of the faces with the learned potential PET-MAD, 7 runs (40 to 42 atoms): 87 to 265 s each on 16 vCPUs (AMD EPYC, Intel Xeon).", "a film's r²SCAN+rVV10 relaxation in VASP, with steps from PET-MAD, 2 runs (40 to 42 atoms): 369 to 476 s each on 16 vCPUs (AMD EPYC).", "relaxations with the learned potential PET-MAD, 4 runs (40 to 42 atoms): 17 to 42 s each on 8 vCPUs (AMD EPYC, Intel Xeon).", "a film's single points in VASP, in r²SCAN+rVV10, r²SCAN, PBEsol and the LDA, with Bader's charges by critic2, 2 runs (40 to 42 atoms): 396 to 536 s each on 16 vCPUs (AMD EPYC).", "a film's one-shot HSE06 single point in VASP, after one in r²SCAN+rVV10, 2 runs (40 to 42 atoms): 772 to 819 s each on 16 vCPUs (AMD EPYC).", "a crystal's single points in VASP, in r²SCAN+rVV10, r²SCAN, PBEsol and the LDA, with Bader's charges by critic2, 2 runs (10 atoms): 185 to 245 s each on 8 vCPUs (AMD EPYC, Intel Xeon).", "a crystal's one-shot HSE06 single point in VASP, after one in r²SCAN+rVV10 (10 atoms): 186 s on 16 vCPUs (AMD EPYC).", "a crystal's one-shot HSE06 single point in VASP, after one in r²SCAN+rVV10 (10 atoms): 212 s on 8 vCPUs (AMD EPYC).", "a molecule's r²SCAN+rVV10 relaxation in VASP, and its single points in the other functionals, 2 runs (3 to 4 atoms): 344 to 457 s each on 16 vCPUs (AMD EPYC, Intel Xeon)."]}